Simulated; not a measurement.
{"formula": "FeAs2", "space_group": "Pnnm", "property": "point defect", "of": {"defect": "P on As's site"}, "method": {"name": "HSE06 supercell at one k-point, with the atoms held where r²SCAN left them after a search in PBEsol, and corrected for its size", "program": "VASP 6.6.1, with our DFT code for the band gap and the permittivities, and pydefect 0.10.1 for the correction"}, "notes": ["Charges from +2 to −2 were calculated, in a supercell of 48 atoms whose images lie 9.8 Å apart. There, at one mean-value k-point, away from Γ, VASP relaxed 18 defect structures with PBEsol, and then, with r²SCAN, the best at each charge that the defect held. A relaxation stops, often at its first step in the second functional, once it is predicted to gain under 4 meV more in the first or 8 meV in the second, and that gain is counted. One that runs out of steps may have up to 50 meV left. The size correction (after Kumagai and Oba) uses a static permittivity of 31 to 42 by axis.", "An electron that might trap itself beside it wasn't sought. Only the nearest neighbours are listed, so longer bonds may be left out.", "HSE06 may make the gap of a non-magnetic compound of Fe far too wide, as it does pyrite's by over 1 eV, so levels may lie nearer one edge or both than is given."], "caution": "Some of these results are doubtful; see the notes after them.", "structure": {"cell": {"a": 5.25, "b": 5.966, "c": 2.873}, "sites": [["Fe", "2a", 0, 0, 0], ["As", "4g", 0.1787, 0.363, 0]], "relaxed_in": "r²SCAN", "starting_structure": "a measured one from the Crystallography Open Database"}, "values": {"host_band_gap_eV": 1.31}, "ground_state": {"method": "r²SCAN", "program": "our DFT code", "energy_above_hull_meV_per_atom": 0, "magnetic_order": "none"}, "notes_on_the_results": {"notes": ["VASP then ran HSE06 on four of the defect's structures and on the perfect cell, with the atoms held. Those are the states that were stable in r²SCAN or might become so, and the hybrid hasn't tested any other charge. The valence-band top is the perfect cell's highest level, moved by r²SCAN's step from its k-point to the true top, and the gap of 1.3 eV is HSE06's by our DFT code.", "As the Fermi level rises through the gap, the defect's charge seems to go from +1 to −1. (+1/−1) isn't settled: at a charge of 0, a further electron may well be held like the one before it, but this method can't show by how much. Whatever that state's energy, the charges +1 and −1 cross 0.89 eV above the valence-band top and 0.42 eV below the conduction-band bottom, so the donor level is at least that deep. The charge of −1 may not be stable at all, since the state at a charge of 0 may lie lower.", "Counting from the valence-band top, the study from r²SCAN's energies, in the same gap, has (+1/0) at 0.55 eV; (0/−1) at 0.89 eV.", "At a charge of −1, with one unpaired electron, it has 3 Fe at 2.29 Å and 3 As at 2.42 to 2.88 Å, where As had 3 Fe at 2.36 Å and 3 As at 2.49 to 2.87 Å. At a charge of +1, with one unpaired electron, it has 3 Fe at 2.29 Å and 3 As at 2.41 to 2.88 Å, where As had 3 Fe at 2.36 Å and 3 As at 2.49 to 2.87 Å.", "At a charge of +1 and −1 the host's own atoms have taken moments in the hybrid, which the runs without spin lack. That can make it far too stable, so these levels and energies can't be trusted.", "These further numbers aren't settled. By HSE06's own states, at +2, +1, 0 and −1, (+1/0) lies 1.59 eV inside the conduction band.", "In r²SCAN another spin lay about as low at a charge of −1. The hybrid wasn't run with that spin, so such a charge may be more stable than it seems here.", "The remaining notes are on the crystal's structure and ground state.", "At its size, the gap in r²SCAN is typically 20 to 40% too narrow, by our tests, and can be under half the real one."], "on_the_method": {"known_error": "This sort of defect wasn't checked systematically, but donors' levels deeper than 0.1 eV were 0.3 eV from measured ones on average, and anion vacancies' 0.5 eV."}}, "run_times": {"this_property": ["Our DFT code, r²SCAN single point (6 atoms, 108 k-points): 5 s on 4 vCPUs (AMD EPYC).", "Our DFT code, HSE06 single point with band energies (6 atoms, 250 k-points, bands at 5 k-points): 1.9 min on 16 vCPUs (AMD EPYC).", "Our DFT code, r²SCAN single point with band energies (6 atoms, 250 k-points, bands at 4 k-points): 8 s on 4 vCPUs (AMD EPYC).", "Our DFT code, r²SCAN DFPT Γ-point phonons, permittivity and Born charges with their ground state (6 atoms, 440 k-points, further k-points of its own for the field's response): 33 s on 16 vCPUs (AMD EPYC).", "pydefect, finite-size charge corrections, 25 runs: 2 to 3 s each on 4 vCPUs (AMD EPYC), summing to 56 s.", "Its runs, timed or not, include those on the perfect crystal, and the semilocal search for the defect's structures."]}}